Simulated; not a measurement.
{"formula": "IrSi3P2", "space_group": "P1", "property": "large polarons", "method": {"name": "r²SCAN, by Fröhlich's model and Feynman's solution of it, from the band masses, the Born charges and the vibrations at Γ", "program": "dft", "known_error": "In our tests on six simple semiconductors and halides, the electrons' coupling lay within 20% of the value that follows from measurements in five (listed by Devreese, arXiv:cond-mat/0004497) and was half of it in CuCl (whose measured phonon we took from memory), and holes, edges of d or f bands and compounds of Pb, Bi or Po weren't tested."}, "notes": ["Spin–orbit coupling is left out. Where an edge is made of the levels of Ir, other than s levels, it can change that carrier's mass severalfold, and the other values change with the mass.", "Masses are in electron masses, at the polar phonons' energy from each band edge, and α is the Fröhlich coupling. The model leaves out short-range forces, which can trap a carrier whatever its α.", "Here k is in the reciprocal vectors of the cell that is given."], "caution": "Some of these results are doubtful; see the notes after them.", "values": {"electron_frohlich_coupling": 0.123, "electron_polaron_binding_meV": 4.5, "electron_polaron_mass_m_e": 0.31, "hole_frohlich_coupling": 0.148, "hole_polaron_binding_meV": 5.4, "hole_polaron_mass_m_e": 0.57, "mean_longitudinal_polar_phonon_meV": 36}, "structure": {"cell": {"a": 5.12, "b": 5.512, "c": 7.581, "alpha": 94.83, "beta": 93.4, "gamma": 109.32}, "sites": [["Ir", "1a", 0, 0, 0], ["Ir", "1a", 0.1248, 0.2476, 0.3958], ["Si", "1a", 0.1921, 0.7263, 0.8242], ["Si", "1a", 0.339, 0.998, 0.2262], ["Si", "1a", 0.4796, 0.2811, 0.6398], ["Si", "1a", 0.6946, 0.6108, 0.0847], ["Si", "1a", 0.7762, 0.2468, 0.1703], ["Si", "1a", 0.8132, 0.8711, 0.4942], ["P", "1a", 0.3161, 0.3879, 0.8979], ["P", "1a", 0.4302, 0.6502, 0.3099], ["P", "1a", 0.6303, 0.965, 0.7504], ["P", "1a", 0.9207, 0.5218, 0.5714]], "relaxed_in": "r²SCAN", "starting_structure": "a calculated one from the Alexandria database"}, "ground_state": {"method": "r²SCAN", "program": "dft", "energy_above_hull_meV_per_atom": 84, "magnetic_order": "none"}, "notes_on_the_results": {"notes": ["ε∞ is 15.28 and ε₀ is 18.0, and 1/ε∞ − 1/ε₀, as a mean over directions, is 0.0100. The longitudinal polar modes that screen most lie between 24 and 61 meV.", "Electrons, at Γ: the conductivity mass is 0.30, and α uses ⟨√m⟩² = 0.40. Summed over the polar modes, α is 0.12, and with a mean phonon of 36 meV the length √(ħ/2mω) is 16.2 Å. The polaron is bound by 4.5 meV, and its mass is 0.31. With the band's anisotropy, the coupling is taken to add to the polaron's mass as α = 0.17 would in a round band. By direction and band, the masses run from about 0.13 to 1.2 or more, so one mass stands for them only roughly.", "Holes, at a point near k = (0.35, −0.64, 0.25): the conductivity mass is 0.55, and α uses ⟨√m⟩² = 0.56. Summed over the polar modes, α is 0.15, and with a mean phonon of 36 meV the length √(ħ/2mω) is 13.6 Å. The polaron is bound by 5.4 meV, and its mass is 0.57.", "With so narrow a calculated gap, ε∞ and a light band's mass can be far off, and the polarons' values with them.", "The remaining notes are on the crystal's structure and ground state.", "At its size, the gap in r²SCAN is typically 20 to 40% too narrow, by our tests, and can be under half the real one."]}, "run_times": {"this_property": ["r²SCAN DFPT Γ-point phonons, permittivity and Born charges with their ground state (12 atoms, 120 k-points, further k-points of its own for the field's response): 75 s on 16 vCPUs (AMD EPYC).", "r²SCAN single point with band energies, 2 runs (12 atoms, 120 k-points): 12 s (bands at 393 k-points) and 13 s (bands at 189 k-points) on 16 vCPUs (AMD EPYC).", "r²SCAN single point with band energies (12 atoms, 120 k-points, bands at 1 k-point): 28 s on 4 vCPUs (Intel Xeon).", "Together these used 29 vCPU-minutes."]}}